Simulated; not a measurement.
{"formula": "MnFeNiGa", "space_group": "F-43m", "property": "Bader charges", "method": {"name": "r²SCAN, with Bader's analysis of the density", "program": "our DFT code", "known_error": "In our tests on over 100 crystals, our DFT code's and VASP's mean charges of an element differed by 0.01 e in the median, and by about 0.3 e at most, in perchlorates, where our DFT code's match a calculation with all the electrons."}, "notes": ["Sites are numbered by element in the order of the structure's list, and are given only where an element's atoms differ by 0.05 e or more.", "A range is over the atoms of one site, which the magnetic order or its distortion makes unlike.", "A Bader charge is not an oxidation state: in a salt it's usually smaller, and in an alloy it also counts how the atoms share the space.", "Our own script averages the atoms' charges, and gives any maximum of the density on a bond between two like atoms of a non-metal or metalloid to those atoms.", "Electrons between the atoms, as in an electride, count as an atom's unless the density has a maximum there.", "The remaining notes are on the crystal's structure and ground state.", "r²SCAN puts the magnetic metals Cr, Fe and Co too low in energy beside many of their compounds, so one that has been made can seem unstable, most of all where that element is among its competing phases.", "r²SCAN can give a metal moments that are too large, or that the real one lacks, and can choose the wrong order."], "caution": "The crystal's structure or ground state is in some doubt; see the notes after the results.", "values": {"mean_charges_e": {"Mn": 0.52, "Fe": -0.08, "Ni": -0.5, "Ga": 0.06}, "charges_of_unlike_sites_e": {"Mn": {"from": 0.5, "to": 0.56}}, "mean_basin_volumes_Å3": {"Mn": 10.9, "Fe": 12.2, "Ni": 12.8, "Ga": 12.8}}, "structure": {"cell": {"a": 5.796}, "sites": [["Mn", "4a", 0, 0, 0], ["Fe", "4c", 0.25, 0.25, 0.25], ["Ni", "4d", 0.75, 0.75, 0.75], ["Ga", "4b", 0.5, 0.5, 0.5]], "relaxed_in": "r²SCAN", "starting_structure": "a calculated one from the Open Quantum Materials Database"}, "ground_state": {"method": "r²SCAN", "program": "our DFT code", "energy_above_hull_meV_per_atom": 109, "magnetic_order": "ferrimagnetic"}, "notes_on_the_results": {"notes": ["The remaining notes are on the crystal's structure and ground state.", "In its magnetic order, a distortion shifts atoms by up to 0.07 Å, which is averaged out in the structure that is given."]}, "run_times": {"this_property": ["Our DFT code, r²SCAN single point with Bader charges (16 atoms, 1,372 k-points, spin-polarised): 90 s on 16 vCPUs (AMD EPYC)."]}}